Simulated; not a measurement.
{"formula": "MnCO3", "space_group": "P2/c", "property": "lattice thermal conductivity", "of": {"temperature_K": 600}, "method": {"name": "the phonons' Boltzmann equation with three-phonon, four-phonon and isotope scattering but none by spins, and wave-like tunnelling between branches, on forces from r²SCAN+U", "program": "The DFT code, phono3py 4.13 and FourPhonon 1.3, with our own scripts for the force constants", "known_error": "In our test of r²SCAN near 300 K on 7 crystals with such strongly damped phonons, it was typically a factor of 1.4 from the measured value, and mostly too low. None of those was a metal or a magnet, or held hydrogen."}, "notes": ["The crystal is taken as perfectly ordered, and any mixing of its elements on one kind of site, as in a solid solution, would usually lower the conductivity, and greatly if their masses differ widely.", "The conductivity is a mean over directions, for the perfect lattice as it is at 0 K, whether or not that survives to this temperature.", "The force constants were fitted to the forces in 70 randomly displaced supercells, with Born charges found by perturbation theory with PBEsol+U, on the crystal as relaxed in that, with a U of 3.9 eV on Mn.", "The forces are those of the antiferromagnetic state that was calculated, at 0 K. Heat that the spins carry is left out, and so is their scattering of phonons. That scattering would lower the lattice's part, above all where the spins are disordered. In our test at 300 K, MnF₂, MnO and MnTe, and NiO and Fe₂O₃ with a U, came out at 0.7 to 1.4 times their measured conductivities, but Cr₂O₃ at 3.4 times.", "The strongest bonds set the cubic forces' share, which says little of a loosely held atom.", "The carriers' medians are weighted by the heat that each mode carries, and that of the free path needn't be the product of the other two. These medians follow whichever modes still carry the heat, so more scattering can raise them.", "Branches are counted from the lowest at each wavevector.", "The phonons' mesh has 1,001 wavevectors, and a listed mode's share of the heat is that of all its equivalent wavevectors together. The modes nearest Γ also stand for the longer waves that the mesh misses, so their shares, and those of the lowest frequencies, depend on the mesh. The four-phonon rates are sampled at random, so the lifetime and share of a mode that is scattered mostly that way can be far off.", "Tunnelling between branches is in the conductivity, and is left out of the shares of the heat and of the medians.", "The grains' walls are taken to scatter every phonon. The values by axis within one grain have the bulk crystal's tunnelling.", "An element's sites are numbered in the order in which the structure lists them.", "The heat capacity and the diffusivity too are the vibrations' alone.", "Wavevectors q are in the reciprocal axes of the conventional cell.", "The remaining notes are on the crystal's structure and ground state.", "A real form can lie above another if it is made at high pressure or temperature. DFT can also misrank two forms, as r²SCAN puts rutile above anatase, and hcp Co above bcc.", "In our tests on oxides of divalent Mn or Ni, the gap in r²SCAN with a U was mostly too narrow, by up to 1.8 eV.", "r²SCAN+U can choose the wrong magnetic order, or give one to a crystal that really has none."], "caution": "Some of these results are doubtful; see the notes after them.", "structure": {"cell": {"a": 3.81, "b": 4.796, "c": 6.105, "beta": 106.09}, "sites": [["Mn", "2e", 0, 0.1864, 0.25], ["C", "2f", 0.5, 0.6859, 0.25], ["O", "2f", 0.5, 0.4174, 0.25], ["O", "4g", 0.2365, 0.1789, 0.6158]], "relaxed_in": "r²SCAN+U (U = 1.7 eV on Mn)", "starting_structure": "a calculated one from the Materials Project"}, "values": {"conductivity_W_per_m_K": 2.2, "conductivity_by_axis_W_per_m_K": {"a": 2.3, "b": 2.1, "c": 2.1}, "principal_conductivities_W_per_m_K": [2.0, 2.1, 2.5], "isotopically_pure_conductivity_W_per_m_K": 2.2, "conductivity_in_100_nm_grains_W_per_m_K": 2.0, "conductivity_by_axis_within_one_100_nm_grain_W_per_m_K": {"a": 2.1, "b": 1.9, "c": 1.9}, "frequency_below_which_heat_is_carried_in_100_nm_grains_cm-1": {"50%": 83, "90%": 268}, "percent_of_heat_by_the_lowest_three_branches_in_100_nm_grains": 64, "lattice_thermal_diffusivity_mm2_per_s": 0.68, "isochoric_heat_capacity_MJ_per_m3_K": 3.21, "heat_carriers": {"median_free_path_nm": 5.0, "median_speed_km_per_s": 3.1, "median_lifetime_ps": 1.4, "percent_of_heat_capacity_that_carries_half_the_heat": 1.2}, "frequency_below_which_heat_is_carried_cm-1": {"50%": 72, "90%": 255}, "percent_of_heat_by_frequency_cm-1": {"0 to 50": 30, "50 to 100": 33, "100 to 150": 12, "150 to 200": 9, "200 to 250": 6, "250 to 300": 4, "300 to 350": 2, "over 350": 4}, "percent_of_heat_by_branch": {"1": 27, "2": 23, "3": 18, "4": 2, "5": 3, "6": 3, "7 to 30": 24}, "modes_that_carry_the_most_heat": [{"branch": 1, "at": "q = (0, 0, 1/7)", "equivalent_wavevectors": 2, "frequency_cm-1": 22, "speed_km_per_s": 3.1, "lifetime_ps": 27, "percent_of_heat": 2.6}, {"branch": 3, "at": "q = (1/13, 0, 0)", "equivalent_wavevectors": 2, "frequency_cm-1": 47, "speed_km_per_s": 7.0, "lifetime_ps": 5.9, "percent_of_heat": 2.5}, {"branch": 1, "at": "q = (1/13, 1/11, −1/7)", "equivalent_wavevectors": 4, "frequency_cm-1": 28, "speed_km_per_s": 3.6, "lifetime_ps": 12, "percent_of_heat": 2.4}, {"branch": 3, "at": "q = (1/13, 0, −1/7)", "equivalent_wavevectors": 2, "frequency_cm-1": 53, "speed_km_per_s": 5.7, "lifetime_ps": 6.3, "percent_of_heat": 1.9}, {"branch": 2, "at": "q = (0, 0, 1/7)", "equivalent_wavevectors": 2, "frequency_cm-1": 25, "speed_km_per_s": 3.0, "lifetime_ps": 20, "percent_of_heat": 1.8}, {"branch": 2, "at": "q = (1/13, 1/11, 0)", "equivalent_wavevectors": 4, "frequency_cm-1": 34, "speed_km_per_s": 4.1, "lifetime_ps": 7.3, "percent_of_heat": 1.8}, {"branch": 3, "at": "q = (0, 1/11, 0)", "equivalent_wavevectors": 2, "frequency_cm-1": 44, "speed_km_per_s": 6.9, "lifetime_ps": 4.8, "percent_of_heat": 1.8}, {"branch": 3, "at": "q = (0, 1/11, 1/7)", "equivalent_wavevectors": 4, "frequency_cm-1": 66, "speed_km_per_s": 6.3, "lifetime_ps": 2.6, "percent_of_heat": 1.6}], "heat_capacity_weighted_anharmonic_linewidth_percent_of_frequency": 7.4, "that_linewidth_without_four_phonon_scattering_percent": 3.9, "cubic_forces_at_classical_thermal_displacements_percent_of_harmonic": 18, "four_phonon_percent_of_heat_carrying_phonons_scattering": 33, "tunnelling_percent_of_conductivity": 28}, "ground_state": {"method": "r²SCAN+U", "program": "dft", "energy_above_hull_meV_per_atom": 35, "magnetic_order": "antiferromagnetic"}, "notes_on_the_results": {"notes": ["The direction of the lowest principal value lies 23° from c.", "The conductivity would be 57% higher without four-phonon scattering, and unchanged in the relaxation-time approximation.", "Our own correction for the longest sound waves, which phono3py's mesh samples poorly, gives 9% of the conductivity.", "Tunnelling isn't calculated again for the mean values without four-phonon scattering, with one isotope of each element and in grains, but is held at 0.62 W/(m K).", "By the fitted force constants, the lowest optical mode at Γ is 98 cm⁻¹, moving the atoms mostly along a, with 68% of its kinetic energy on Mn and 32% on O (20% on O2 and 12% on O1); and the lowest mode of the waves that double the cell, at q = (0, 0, 1/2), is 61 cm⁻¹, with 59% of its kinetic energy on Mn and 33% on O (18% on O2 and 15% on O1).", "At 600 K its phonons are strongly damped. Heat then also shifts their frequencies, which is left out, and can change the value by a third or more.", "A separate calculation of its harmonic spectrum, by frozen waves, found no imaginary mode at its own wavevectors.", "The remaining notes are on the crystal's structure and ground state.", "The crystal's relaxation began in space group P-1 with 10 atoms in the primitive cell, and ended within 0.03 Å of the higher symmetry of space group P2/c.", "The crystal lies 35 meV per atom above another structure of this formula, a measured one (COD 2101387) in space group R-3c."]}, "run_times": {"this_property": ["Drawing of randomly displaced supercells: 2 s on 4 vCPUs (AMD EPYC).", "r²SCAN+U single point, 74 runs (spin-polarised): from 11 s (60 atoms, 4 k-points) to 54 s (100 atoms, 6 k-points) on 16 vCPUs (AMD EPYC), summing to 30 min.", "PBEsol+U single point (20 atoms, 48 k-points, spin-polarised): 13 s on 4 vCPUs (AMD EPYC).", "PBEsol+U single point (20 atoms, 200 k-points, spin-polarised): 13 s on 16 vCPUs (AMD EPYC).", "PBEsol+U relaxation (20 atoms, 48 k-points, spin-polarised, 8 steps): 14 s on 16 vCPUs (AMD EPYC).", "PBEsol+U single point with band energies, 3 runs (20 atoms, 200 k-points, spin-polarised): from 11 s (bands at 40 k-points) to 20 s (bands at 100 k-points) on 16 vCPUs (AMD EPYC), summing to 44 s.", "PBEsol+U DFPT permittivity and Born charges with their ground state (20 atoms, 48 k-points, spin-polarised): 2.0 min on 16 vCPUs (AMD EPYC).", "phono3py and FourPhonon, phonon Boltzmann transport with three-phonon scattering and randomly sampled four-phonon processes, after a fit of force constants to given forces (10 atoms, 1,001 three-phonon q-points): 6.2 min on 16 vCPUs (AMD EPYC).", "Together these used 11 vCPU-hours."]}}